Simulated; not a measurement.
{"formula": "Mg2Sn", "space_group": "Fm-3m", "property": "doping limits", "method": {"name": "r²SCAN supercells of the charged native defects, at one k-point, corrected for their size, and set against HSE06's band edges", "program": "VASP 6.6.1, with our DFT code for the band edges and the permittivity, and pydefect 0.10.1 for the correction", "known_error": "Where two crystals' limits differed by 0.75 eV or more, the one with the lower value had reached the higher measured carrier density in 26 of 26 p-type pairs, mostly against three oxides, and 36 of 47 n-type ones, and in wide gaps the limits can be too hopeful by 0.7 eV or more."}, "notes": ["The limits are from vacancies of Mg and Sn; interstitial Mg and Sn; the antisites Sn on Mg and Mg on Sn. Net charges are in brackets, with any spin. With its electrons paired, each is taken at its usual charges, or, if it has none, at growing charges of both signs, up to one that is too great for it, and beyond 4 only as far as its ions' full charges lead. Unpaired electrons are tried where one of those states has a level for them. A listed state needn't be the defect's stable one anywhere in the gap, and at a high charge may include carriers that the host traps beside it. The supercell has 48 atoms, and its images lie 11.7 Å apart. There, at one mean-value k-point, away from Γ, VASP relaxed 31 defect structures with PBEsol, and then, with r²SCAN, each defect's best at each charge that it held. A relaxation stops, often at its first step in the second functional, once it is predicted to gain under 4 meV more in the first or 8 meV in the second, and that gain is counted. One that runs out of steps may have up to 50 meV left. The size correction (after Kumagai and Oba) uses a static permittivity of 22.", "A limit is the Fermi level at which the first of these native defects costs nothing, and says nothing of whether a dopant dissolves or is shallow.", "The values leave out spin–orbit coupling.", "The remaining notes are on the crystal's structure and ground state.", "With spin–orbit coupling a gap in r²SCAN is usually too narrow, so it needn't be nearer the real one than the gap without."], "caution": "The crystal's structure or ground state is in some doubt; see the notes after the results.", "structure": {"cell": {"a": 6.76}, "sites": [["Mg", "8c", 0.25, 0.25, 0.25], ["Sn", "4a", 0, 0, 0]], "relaxed_in": "r²SCAN", "starting_structure": "a measured one from the Crystallography Open Database"}, "values": {"host_band_gap_eV": 0.2, "p_type_limit_above_valence_band_eV": -0.56, "n_type_limit_below_conduction_band_eV": -0.61, "growth_for_these_limits": "the best for each doping"}, "ground_state": {"method": "r²SCAN", "program": "our DFT code", "energy_above_hull_meV_per_atom": 0, "magnetic_order": "none"}, "notes_on_the_results": {"notes": ["Aligned by the mean electrostatic potential, HSE06's valence-band top lies 0.12 eV below r²SCAN's, and its conduction-band bottom 0.10 eV below r²SCAN's, whose gap is 0.17 eV with the supercell's settings. The chemical potentials are bounded by the crystal's competing phases, calculated in our DFT code with r²SCAN at 0 K. Any lower form of its own formula is ignored.", "p-type limit: −0.56 eV, counted from the valence-band top into the gap, and so inside the band. Only with the Fermi level there would interstitial Mg (2+) cost nothing. This is in the growth that favours p-type doping most, with chemical potentials, counted from the elements at 0 K, of −0.39 eV for Mg and 0.00 eV for Sn, in equilibrium with elemental Sn.", "In that growth, with the Fermi level at the valence-band top, the formation energies, in the order in which the donors would pin it, are 1.12 eV for interstitial Mg (2+), 1.57 eV for interstitial Sn (2+), 1.66 eV for Sn on Mg (2+), 1.21 eV for Sn on Mg (+, spin 1/2) and 2.85 eV for the Sn vacancy (2+). Where a defect costs more at a greater charge, by these energies it never takes that charge with the Fermi level in the gap. Interstitial Mg (2+) has 8 Mg at 3.05 Å and 6 Sn at 3.28 to 3.33 Å.", "n-type limit: −0.61 eV, counted from the conduction-band bottom into the gap, and so inside the band. Only with the Fermi level there would the Mg vacancy (2−) cost nothing. This is in the growth that favours n-type doping most, with chemical potentials, counted from the elements at 0 K, of 0.00 eV for Mg and −0.78 eV for Sn, in equilibrium with elemental Mg.", "In that growth, with the Fermi level at the conduction-band bottom, the formation energies, in the order in which the acceptors would pin it, are 1.21 eV for the Mg vacancy (2−), 1.81 eV for Mg on Sn (2−), 1.93 eV for Mg on Sn (−, spin 1/2) and 4.40 eV for interstitial Sn (2−). Around the Mg vacancy (2−), its 4 nearest Sn (at first 2.93 Å away) move about 0.05 Å outwards, and its 6 nearest Mg (at first 3.38 Å away) move about 0.15 Å inwards.", "The Sn vacancy (4+), the Sn vacancy (3+), interstitial Sn (4+), interstitial Sn (3+) and the Mg vacancy (−) are left out, since each doesn't hold that charge here, and takes electrons from the valence band or from distant atoms. The Sn vacancy (4−), the Sn vacancy (2−), the Sn vacancy (3−), the Sn vacancy (−), interstitial Sn (4−), interstitial Sn (−) and interstitial Sn (3−) are left out, since each doesn't hold that charge here, and gives electrons to the conduction band or to distant atoms. Whether a defect holds a charge was tested only in PBEsol or r²SCAN, so a state that is left out might be held with the Fermi level between r²SCAN's band edge and HSE06's. The p-type limit lies beyond r²SCAN's own band edge, so such a state could pin the Fermi level sooner. A hole or an electron in a wide orbital that is made of a band's own states is taken to move with that band's edge from r²SCAN to HSE06. The formation energies above include that change, which is 0.25 eV for Sn on Mg (2+), 0.12 eV for Sn on Mg (+, spin 1/2), −0.20 eV for interstitial Sn (2−), −0.39 eV for Mg on Sn (2−) and −0.10 eV for Mg on Sn (−, spin 1/2).", "The remaining notes are on the crystal's structure and ground state.", "In r²SCAN, a gap as narrow as this crystal's is often half the real one, or less."]}, "run_times": {"this_property": ["Our DFT code, r²SCAN single point (3 atoms, 5×5×5 k-mesh): 3 s on 4 vCPUs (Intel Xeon 6975P-C).", "Our DFT code, HSE06 single point with band energies (3 atoms, 6×6×6 k-mesh, bands at 2 k-points): 15 s on 16 vCPUs (Intel Xeon).", "Our DFT code, r²SCAN single point with band energies (3 atoms, 6×6×6 k-mesh, bands at 4 k-points): 3 s on 4 vCPUs (AMD EPYC).", "Our DFT code, r²SCAN DFPT Γ-point phonons, permittivity and Born charges with their ground state (3 atoms, 6×6×6 k-mesh, 9×9×9 k-mesh for the density and further k-points of its own for the field's response): 38 s on 4 vCPUs (AMD EPYC).", "pydefect, finite-size charge corrections, 40 runs: 1 to 3 s each on 4 vCPUs, summing to 92 s.", "Its runs, timed or not, include those on the perfect crystal, and any on an element, but not those behind its hull of competing phases."]}}